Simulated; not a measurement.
{"formula": "C12H10N2O4S", "space_group": "P-1", "property": "spin–orbit splittings at the band edges", "method": {"name": "r²SCAN with spin–orbit coupling", "program": "dft", "known_error": "In our tests on 11 semiconductors with no atom heavier than tellurium, r²SCAN's split-off energies were typically 5% under the measured ones (in Carrier and Wei, arXiv:cond-mat/0403409), while its gaps are usually too narrow, and its spin splittings have had only one test against measurement (Sakano et al., arXiv:1205.3005)."}, "notes": ["The bands, and so the gap, were made self-consistent with spin–orbit coupling, with no atom moved.", "The crystal has an inversion, which with time reversal keeps every level twofold, so no band's spins are split.", "Coordinates of k are in the reciprocal axes of the conventional cell.", "The remaining notes are on the crystal's structure and ground state.", "In a crystal of molecules, the gap in r²SCAN+rVV10 was typically 35 to 45% narrower than by G₀W₀ in our tests."], "structure": {"cell": {"a": 8.011, "b": 8.363, "c": 9.365, "alpha": 85.8, "beta": 68.79, "gamma": 76.26}, "sites": [["C", "2i", 0.0072, 0.3998, 0.2231], ["C", "2i", 0.0495, 0.5461, 0.1601], ["C", "2i", 0.1691, 0.1392, 0.537], ["C", "2i", 0.1245, 0.2515, 0.1562], ["C", "2i", 0.2271, 0.0321, 0.6392], ["C", "2i", 0.2431, 0.2767, 0.4857], ["C", "2i", 0.2064, 0.5451, 0.0306], ["C", "2i", 0.2819, 0.249, 0.0293], ["C", "2i", 0.327, 0.3953, 0.9619], ["C", "2i", 0.3583, 0.0617, 0.6923], ["C", "2i", 0.3747, 0.3072, 0.5369], ["C", "2i", 0.4306, 0.1994, 0.6402], ["H", "2i", -0.0365, 0.664, 0.2081], ["H", "2i", 0.1136, 0.5995, 0.6753], ["H", "2i", 0.065, 0.1171, 0.4975], ["H", "2i", 0.0971, 0.1344, 0.2034], ["H", "2i", 0.172, 0.9239, 0.6783], ["H", "2i", 0.1976, 0.361, 0.4068], ["H", "2i", 0.3729, 0.1323, 0.9833], ["H", "2i", 0.4048, 0.977, 0.7703], ["H", "2i", 0.4327, 0.4136, 0.497], ["H", "2i", 0.5029, 0.491, 0.2072], ["O", "2i", 0.12, 0.8279, 0.0258], ["O", "2i", 0.2767, 0.6841, 0.4138], ["O", "2i", 0.3395, 0.9008, 0.2169], ["O", "2i", 0.3798, 0.7099, 0.8582], ["N", "2i", 0.2361, 0.7041, 0.9692], ["N", "2i", 0.4831, 0.3942, 0.8334], ["S", "2i", 0.4046, 0.7587, 0.2936]], "relaxed_in": "r²SCAN+rVV10", "starting_structure": "a measured one from the Crystallography Open Database"}, "values": {"r²SCAN_gap_without_the_coupling_eV": 2.29, "r²SCAN_gap_with_the_coupling_eV": 2.29, "valence_top_at": "near k = (0, 0.42, 0.08)", "conduction_bottom_at": "zone-boundary point k = (0.5, 0, 0)", "valence_spin_splitting_meV": 0, "valence_spin_splitting_coefficient_α_eV_Å": 0, "conduction_spin_splitting_meV": 0, "conduction_spin_splitting_coefficient_α_eV_Å": 0}, "ground_state": {"method": "r²SCAN+rVV10", "program": "dft", "energy_above_hull_meV_per_atom": 361, "magnetic_order": "none"}, "notes_on_the_results": {"notes": ["Without the coupling, neither edge is a threefold level that lies clear of the other bands, so no split-off energy is given.", "The remaining notes are on the crystal's structure and ground state.", "Its volume ends 8% smaller and its cell's c ends 6% shorter than in the measured structure from which it began. The calculation leaves out thermal and zero-point expansion."]}, "run_times": {"this_property": ["r²SCAN single point, 2 runs (58 atoms): 10 s (18 k-points) and 33 s (80 k-points) on 16 vCPUs (Intel Xeon).", "r²SCAN single point with band energies, 2 runs (58 atoms, 18 k-points): 28 s (bands at 97 k-points) and 48 s (bands at 59 k-points) on 16 vCPUs (Intel Xeon).", "r²SCAN+SOC single point with band energies (58 atoms, 18 k-points, with a search for the band edges over many further k-points): 53 s on 16 vCPUs (Intel Xeon).", "Together these used 46 vCPU-minutes."]}}